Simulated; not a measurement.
{"series": "recombinative desorption, as the site changes (reaction: H* + Cl* → HCl(g); crystal: Ge; face: (001)-2×1; cover of the other sites: H; site's atoms: Ge and Sn)", "what_changes": "the site", "about": "These values are gathered from the members' own records, and the series may have further members that aren't given here. A pair of members is compared in the methods that have both. The methods disagree on it if two put it in opposite orders, each by more than any stated margin, and it's otherwise too close to tell if one is within that margin. Signs are counted likewise. A percentage is null where the mean size is within the margin. Agreement between methods doesn't show that they're right.", "quantities": [{"quantity": "the largest rise on the whole way from the reactants to the products, any desorption included, in eV", "methods_and_checks": ["Plane-wave PAW DFT on slabs in the DFT code, with no zero-point terms. A learned potential proposed the structures, r²SCAN+rVV10 converged them, and any other method is a single point on those. This sort of step missed our check against measurements. Against 6 measured barriers to the desorption of H₂ from Si, Ge and diamond, and of HCl and HBr from Ge, with zero-point terms added and the lowest of our mechanisms for each, r²SCAN+rVV10 was off by 0.33 eV on average (15% of their mean size), and too high in 4. On the same structures the error was 0.34 eV (15%) in HSE06-D3(BJ), 0.43 eV (19%) in rev-vdW-DF2, 0.49 eV (21%) in RPBE. Of 8 differences over 0.3 eV between those cases, r²SCAN+rVV10 had the right sign in 8, and was off by 0.63 eV (39%) on average. Most of the references rest on desorption peaks with an assumed prefactor, and are uncertain by about 15%. The largest misses, on diamond, are each for one mechanism. RPBE has no dispersion term, so can put a state that dispersion binds, as it does a large adsorbed molecule, far too high. The methods' agreement is therefore also counted without it. A value “on a cluster” is a hybrid's on the slab, corrected to the named method on a cluster that is cut from it, and so isn't independent of that hybrid's."], "members": [{"member": "at neighbouring atoms of two dimers in one row (Ge–H and Sn–Cl)", "note": "No saddle was found.", "r²SCAN+rVV10": 2.15, "HSE06-D3(BJ)": 2.13, "rev-vdW-DF2": 1.69, "RPBE": 1.45, "ωB97M-V on a cluster": 2.25}, {"member": "at the two atoms of one dimer (Ge–H and Sn–Cl)", "r²SCAN+rVV10": 1.96, "HSE06-D3(BJ)": 1.91, "rev-vdW-DF2": 1.53, "RPBE": 1.47, "ωB97M-V on a cluster": 2.02}], "agreement": {"margin": 0.03, "all methods but RPBE and ωB97M-V on a cluster": {"on_each_member's_sign": {"agree": 2, "disagree": 0}, "on_each_pair's_order": {"agree": 1, "disagree": 0}}, "all methods": {"on_each_member's_sign": {"agree": 2, "disagree": 0}, "on_each_pair's_order": {"agree": 0, "disagree": 0, "too_close_to_tell": 1}}, "HSE06-D3(BJ) against r²SCAN+rVV10": {"on_each_member's_sign": {"agree": 2, "disagree": 0}, "on_each_pair's_order": {"agree": 1, "disagree": 0}, "mean_difference": -0.035, "mean_absolute_difference_as_percent_of_the_mean_size": 1.7, "mean_absolute_difference_in_changes_between_members_as_percent_of_their_mean_size": 15.8}, "rev-vdW-DF2 against r²SCAN+rVV10": {"on_each_member's_sign": {"agree": 2, "disagree": 0}, "on_each_pair's_order": {"agree": 1, "disagree": 0}, "mean_difference": -0.445, "mean_absolute_difference_as_percent_of_the_mean_size": 21.7, "mean_absolute_difference_in_changes_between_members_as_percent_of_their_mean_size": 15.8}, "RPBE against r²SCAN+rVV10": {"on_each_member's_sign": {"agree": 2, "disagree": 0}, "on_each_pair's_order": {"agree": 0, "disagree": 0, "too_close_to_tell": 1}, "mean_difference": -0.595, "mean_absolute_difference_as_percent_of_the_mean_size": 29.0, "mean_absolute_difference_in_changes_between_members_as_percent_of_their_mean_size": 110.5}, "ωB97M-V on a cluster against r²SCAN+rVV10": {"on_each_member's_sign": {"agree": 2, "disagree": 0}, "on_each_pair's_order": {"agree": 1, "disagree": 0}, "mean_difference": 0.08, "mean_absolute_difference_as_percent_of_the_mean_size": 3.9, "mean_absolute_difference_in_changes_between_members_as_percent_of_their_mean_size": 21.1}}}, {"quantity": "the reaction energy, in eV", "methods_and_checks": ["Plane-wave PAW DFT on slabs in the DFT code, with no zero-point terms. A learned potential proposed the structures, r²SCAN+rVV10 converged them, and any other method is a single point on those. This sort of step missed our check against measurements. Against 6 measured barriers to the desorption of H₂ from Si, Ge and diamond, and of HCl and HBr from Ge, with zero-point terms added and the lowest of our mechanisms for each, r²SCAN+rVV10 was off by 0.33 eV on average (15% of their mean size), and too high in 4. On the same structures the error was 0.34 eV (15%) in HSE06-D3(BJ), 0.43 eV (19%) in rev-vdW-DF2, 0.49 eV (21%) in RPBE. Of 8 differences over 0.3 eV between those cases, r²SCAN+rVV10 had the right sign in 8, and was off by 0.63 eV (39%) on average. Most of the references rest on desorption peaks with an assumed prefactor, and are uncertain by about 15%. The largest misses, on diamond, are each for one mechanism. RPBE has no dispersion term, so can put a state that dispersion binds, as it does a large adsorbed molecule, far too high. The methods' agreement is therefore also counted without it. A value “on a cluster” is a hybrid's on the slab, corrected to the named method on a cluster that is cut from it, and so isn't independent of that hybrid's."], "members": [{"member": "at neighbouring atoms of two dimers in one row (Ge–H and Sn–Cl)", "r²SCAN+rVV10": 2.15, "HSE06-D3(BJ)": 2.13, "rev-vdW-DF2": 1.69, "RPBE": 1.45, "ωB97M-V on a cluster": 2.25}, {"member": "at the two atoms of one dimer (Ge–H and Sn–Cl)", "r²SCAN+rVV10": 1.96, "HSE06-D3(BJ)": 1.91, "rev-vdW-DF2": 1.53, "RPBE": 1.29, "ωB97M-V on a cluster": 2.02}], "agreement": {"margin": 0.03, "all methods but RPBE and ωB97M-V on a cluster": {"on_each_member's_sign": {"agree": 2, "disagree": 0}, "on_each_pair's_order": {"agree": 1, "disagree": 0}}, "all methods": {"on_each_member's_sign": {"agree": 2, "disagree": 0}, "on_each_pair's_order": {"agree": 1, "disagree": 0}}, "HSE06-D3(BJ) against r²SCAN+rVV10": {"on_each_member's_sign": {"agree": 2, "disagree": 0}, "on_each_pair's_order": {"agree": 1, "disagree": 0}, "mean_difference": -0.035, "mean_absolute_difference_as_percent_of_the_mean_size": 1.7, "mean_absolute_difference_in_changes_between_members_as_percent_of_their_mean_size": 15.8}, "rev-vdW-DF2 against r²SCAN+rVV10": {"on_each_member's_sign": {"agree": 2, "disagree": 0}, "on_each_pair's_order": {"agree": 1, "disagree": 0}, "mean_difference": -0.445, "mean_absolute_difference_as_percent_of_the_mean_size": 21.7, "mean_absolute_difference_in_changes_between_members_as_percent_of_their_mean_size": 15.8}, "RPBE against r²SCAN+rVV10": {"on_each_member's_sign": {"agree": 2, "disagree": 0}, "on_each_pair's_order": {"agree": 1, "disagree": 0}, "mean_difference": -0.685, "mean_absolute_difference_as_percent_of_the_mean_size": 33.3, "mean_absolute_difference_in_changes_between_members_as_percent_of_their_mean_size": 15.8}, "ωB97M-V on a cluster against r²SCAN+rVV10": {"on_each_member's_sign": {"agree": 2, "disagree": 0}, "on_each_pair's_order": {"agree": 1, "disagree": 0}, "mean_difference": 0.08, "mean_absolute_difference_as_percent_of_the_mean_size": 3.9, "mean_absolute_difference_in_changes_between_members_as_percent_of_their_mean_size": 21.1}}}]}